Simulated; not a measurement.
{"formula": "Cu3AsSe2S2", "space_group": "Fmm2", "property": "Seebeck coefficient against doping and temperature", "of": {"carriers": "electrons"}, "method": {"name": "Boltzmann equation at a constant relaxation time, on HSE06's bands with spin–orbit coupling, as our own script fitted them to its levels and r²SCAN's", "program": "The DFT code and BoltzTraP2 26.3.1", "known_error": "In our tests on five undoped semimetals at 300 K, it had the wrong sign in two, and missed the measured coefficients by 8 to 79 μV/K, while it gave another, Fe₂VAl, a false gap of about 1 eV. In later tests with the DFT code on ScAs and WSi₂, whose bands overlap by over 1 eV, it had the right signs, and missed their small coefficients by up to 7 μV/K. Our only test on a doped crystal whose bands overlap by over 0.1 eV in r²SCAN was Cu₃SbSe₄, which is really a semiconductor, and there it missed measured coefficients by up to 370 μV/K."}, "notes": ["BoltzTraP2 interpolated the bands from 558 k-points that symmetry leaves distinct, and misses further points near the edges by about 3 meV.", "Each mass is that of one parabolic band with as many electrons and the same conductivity or Seebeck coefficient. Those are of the electrons alone, and count the undoped crystal's own among them.", "The values without an axis are for grains of all orientations side by side.", "While one sign of carrier conducts, the coefficient depends on how the relaxation time changes with energy, and not on its length. The second set of values has scattering in proportion to the density of states, which in doped crystals missed measurements by more, nearly always falling short, and sometimes had the wrong sign.", "Doping only moves the Fermi level in the static crystal's bands, which is crude at 10²¹ per cm³. Phonon drag and polarons are left out, and whether the crystal can be so doped or so heated isn't calculated.", "The remaining notes are on the crystal's structure and ground state.", "r²SCAN puts Cu's and Ag's filled d levels too high, so such a compound's gap is typically 0.6 to 1.1 eV too narrow, and can close."], "caution": "Some of these results are doubtful; see the notes after them.", "structure": {"cell": {"a": 7.592, "b": 7.703, "c": 10.787}, "sites": [["Cu", "4a", 0, 0, 0], ["Cu", "8b", 0.25, 0.25, 0.2241], ["As", "4a", 0, 0, 0.4894], ["Se", "8c", 0, 0.245, 0.8598], ["S", "8d", 0.2529, 0, 0.1151]], "relaxed_in": "r²SCAN", "starting_structure": "a calculated one from the Open Quantum Materials Database"}, "values": {"seebeck_coefficient_microvolt_per_K": null}, "ground_state": {"method": "r²SCAN", "program": "dft", "energy_above_hull_meV_per_atom": 28, "magnetic_order": "none"}, "notes_on_the_results": {"notes": ["The fit to HSE06's levels misses by more than our check allows. So the figures are only a guide, and aren't counted as this crystal's values.", "The bands are r²SCAN's, corrected by a fit to HSE06's own levels at 62 k-points. Near the edges the fit misses a point that is left out of it by about 33 meV, on average.", "The bands have a gap of 0.07 eV, against an overlap of 0.39 eV in r²SCAN with spin–orbit coupling. A narrow gap or an overlap can change much with the method, and these results with it. HSE06 was made self-consistent on a thin k-mesh, which can widen a narrow gap by about 0.05 eV.", "Within 0.3 eV of their bottom, the conduction bands have minima at the zone-boundary point k = (0, 1, 0) (one valley), at the zone-boundary point k = (1, 0, 0) (one valley, 0.19 eV higher) and at Γ (one valley, 0.25 eV higher). Here k is in the reciprocal axes of the conventional cell. Near the valence band's top the fit misses one of HSE06's own levels by 36 meV. Near the conduction band's bottom the fit misses one of HSE06's own levels by 47 meV, so a valley there may be only the fit's, and the electrons' masses and coefficients may be well off. Valleys with a barrier of under 15 meV between them count as one.", "If the real crystal has a gap, even HSE06 may leave it too narrow or closed, since the structure was relaxed without one, which can move the bonds that set it.", "The undoped crystal's own electrons and holes change the coefficient by 10 μV/K or more up to 10¹⁹ per cm³ at 300 K, up to 10¹⁹ at 600 K and up to 10²⁰ at 900 K, and the second set's often at heavier doping and lower temperature too. Those values, of which some even have their sign reversed, hang on the gap, and on giving electrons and holes the same relaxation time.", "The undoped values hang on the gap, and the coefficient above all on the assumption that electrons and holes have the same relaxation time. At 300, 600 and 900 K the two sets disagree even in its sign, so the bands alone don't settle it.", "The highest power factor is sought among the dopings of 10¹⁷ to 10²¹ per cm³ that give the coefficient the carriers' own sign, and leave the Fermi level within 0.5 eV of the gap. At 300, 600 and 900 K its coefficient is under 100 μV/K in size, so the carriers' own conduction of heat would leave a poor thermoelectric."]}, "run_times": {"this_property": ["r²SCAN+SOC single point with band energies, 15 runs (8 atoms, 400 k-points): from 37 s (bands at 8 k-points) to 75 s (bands at 87 k-points) on 16 vCPUs (AMD EPYC), summing to 14 min.", "Gaussian-process model of a hybrid's correction to the bands, 5 runs: 3 s each on 4 vCPUs (AMD EPYC), summing to 15 s.", "HSE06+SOC single point with band energies, 4 runs (8 atoms, 3×3×3 k-mesh, light settings): from 2.5 min to 4.1 min (both of those: bands at 12 k-points) on 16 vCPUs (AMD EPYC), summing to 13 min.", "BoltzTraP2, band interpolation and Boltzmann transport (8 atoms, 10 bands, 558 irreducible k-points): 19 s on 4 vCPUs (AMD EPYC).", "BoltzTraP2, band interpolation and search for valleys (8 atoms, 10 bands, 558 irreducible k-points): 18 s on 4 vCPUs (AMD EPYC).", "Together these used 7.3 vCPU-hours."]}}